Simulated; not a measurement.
{"formula": "PuVBr6", "space_group": "C2/m", "property": "a calculation that gave no result", "of": {"calculation": "the peeling of one layer"}, "method": {"name": "the peeling of one layer, for the crystal as relaxed in r²SCAN+U+rVV10 (U = 1 eV on V)", "program": "The DFT code for the ground state"}, "notes": ["The remaining notes are on the crystal's structure and ground state.", "A partly filled 5f shell has several states in r²SCAN, and a calculation can end in one that is up to 0.1 eV per atom above the lowest, with another gap and another ranking of the magnetic orders.", "r²SCAN puts the filled 5f levels of plutonium too high and the empty ones too low, which can close a gap, and then makes its magnetic order unreliable.", "The ground state's two gaps alone don't show whether spin–orbit coupling has inverted the bands.", "r²SCAN+U+rVV10 can choose the wrong magnetic order, or give one to a crystal that really has none."], "caution": "The crystal's structure or ground state is in some doubt; see the notes after the results.", "structure": {"cell": {"a": 6.702, "b": 11.525, "c": 6.622, "beta": 107.8}, "sites": [["Pu", "2a", 0, 0, 0], ["V", "2d", 0, 0.5, 0.5], ["Br", "4i", 0.2488, 0, 0.7344], ["Br", "8j", 0.2247, 0.3398, 0.7389]], "relaxed_in": "r²SCAN+U+rVV10 (U = 1 eV on V)", "starting_structure": "a calculated one from the Alexandria database"}, "ground_state": {"method": "r²SCAN+U+rVV10", "program": "dft", "energy_above_hull_meV_per_atom": 73, "magnetic_order": "ferromagnetic", "kind_of_order_is_decided_in_this_method": false}, "notes_on_the_results": {"notes": ["One of the crystal's layers was to be taken out into vacuum, but its electrons with a U went into other orbitals than they fill in the crystal.", "The remaining notes are on the crystal's structure and ground state.", "The ground state's moments on plutonium are the spins alone, without the orbital moments that spin–orbit coupling brings. The real moments on plutonium, and their order, may be quite different, or they may vanish.", "The magnetic order is undecided, since the lowest states are too close to rank with confidence.", "The crystal comes out as a metal with its U, which suits insulators: a U favours moments, and an order of charges or orbitals that would open a gap can be missed."]}, "run_times": {"this_calculation": ["r²SCAN+U+rVV10 single point, 3 runs (8 atoms, spin-polarised): from 3.0 min to 7.8 min (both of those: 81 k-points, cell with vacuum) on 16 vCPUs (Intel Xeon), summing to 17 min."]}}